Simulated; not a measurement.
{"film": "amorphous Ga–Zn oxide (Ga:Zn = 2:1)", "defect": "an oxygen vacancy", "method": "Plane-wave PAW DFT in VASP 6.6.1, with the potentials In_d, Ga_d_GW, Zn, O and H, at 450 eV, in a periodic amorphous cell of about 72 metal atoms, made self-consistent at the one k-point (¼, ¼, ¼). Each run begins with a rough one in PBEsol, which in a charged cell gives a BRMIX warning, as it starts from neutral atoms. Every run is a single point at a structure that r²SCAN relaxed in our DFT code, in a cell that a learned potential had quenched. A defect's structure is a minimum from a search about one site. It needn't be the lowest there, nor its charge the stable one. The cell has one defect for about 100 O, and a uniform background cancels any charge. Its O are matched to the perfect film's by the least movement, which also names any vacant site, and a distance from the defect is from the nearest of that site and its H. r²SCAN and LAK are meta-GGAs, and HSE06 is a screened hybrid. A hyperfine coupling, as ESR or ENDOR sees it, is between the cell's one unpaired electron and a nucleus, with the atoms at rest, scalar relativity and no spin–orbit coupling. It has an isotropic (Fermi contact) part and a dipolar one, and its principal values include both. The core's polarisation is included for O, and left out for the metals. The nuclear g-factors are 5.586 for ¹H, −0.758 for ¹⁷O, 1.231 for ¹¹⁵In, 1.344 for ⁶⁹Ga and 0.350 for ⁶⁷Zn, from PySCF's table. An atom's spin is that within its own sphere, so the atoms' spins add up to less than one, and H's small sphere holds only about 37% of a neutral H atom's. The spread is the share of the atoms over which the spin lies, by the participation ratio of their spins' sizes. The pattern's standard deviation is that in field of all the ESR lines together, resolved splittings included, from the couplings of all the cell's In, Ga and H, taken as those isotopes, over all directions, at a g of 2 and in a much greater field. It isn't one line's width, and where one nucleus gives most of it, ESR may see separate lines. In, Ga and Zn count as bonded to O within 2.65, 2.35 and 2.5 Å, and to H within 2.45, 2.2 and 2.25, and H to O within 1.3.", "film's_making": "The film is modelled by 8 cubic, periodic and stoichiometric cells of 168 atoms, with no surface and no hydrogen of their own. A learned potential cooled each from a melt, at 10 K/ps from 1,900 to 700 K, at no pressure. r²SCAN relaxed the cells to zero pressure, though a cube keeps a shear stress of about 1 GPa, and aged them: it put a vacancy (neutral, and +2) or a proton at each O, or a hydride beside each metal atom, relaxed, undid that and relaxed again, and kept any form that was over 0.04 eV lower with no O–O or metal–metal bond. A wider search can still find lower ones. A sputtered or ALD film isn't made so, and its structure may differ.", "known_errors": "Such a form is almost never the stable one, and many sites have none. Of about 2,100, 99% lay over the mean of the two neighbouring charges in HSE06, and a neutral H atom by 1.7 to 3.2 eV. In eight small radicals in r²SCAN, each element's largest principal values were on average within 3% of those of PySCF with all electrons. In another, whose spin lies in a p orbital of O, r²SCAN's isotropic part there was 50% too large, and HSE06's 4%. At a Zn with spin in its d shell, the core's term that is left out can exceed the isotropic coupling. In six defects' cells in r²SCAN, four k-points moved the largest isotropic coupling by at most 3%, though in three the gap closed, so a larger cell, which wasn't tried, might not hold the electron so. LAK's and HSE06's values are at r²SCAN's structure, and would differ at their own. No second code has repeated a film.", "lab_check": "Against the largest principal values at ten nuclei, of interstitial Zn in ZnSe, H in CaF₂, muonium in MgO and the radicals ZnH, GaO and InO, HSE06's median miss was 5%, with eight within 30%, which passes our bars of 15% and three quarters. r²SCAN's was 5%, and LAK's 6%. But the only Ga and In among them, in GaO and InO, were 46 and 68% too small in HSE06, 30 and 44% in r²SCAN, and 10 and 12% in LAK. We found no measured coupling of a vacancy, or in a film.", "series": "Hyperfine couplings: oxygen vacancies in amorphous Ga–Zn oxide (Ga:Zn = 2:1)", "cell": {"name": "cell 8, site 160", "atoms_with_no_defect": "Ga48 Zn24 O96", "side_Å": 12.94, "film's_density_g/cm³": 5.08}, "charge": "+1", "metals_about_the_vacant_site_in_the_perfect_film": "Ga2Zn", "atoms_within_4_Å_of_the_defect_or_described_below,_by_their_numbers_in_this_cell,_xyz_in_Å": "the vacant site: 0.00 0.00 0.00; Ga 33: 0.76 -1.43 -0.31; Zn 60: 0.45 1.59 -0.63; O 108: 2.36 -0.31 -0.69; O 165: -0.97 -2.43 -0.20; O 100: -2.25 -0.27 1.70; O 152: -1.23 2.34 -1.23; O 83: 0.99 -1.90 -2.12; O 74: 1.04 2.73 0.88; Ga 19: -2.51 -1.68 0.52; O 91: 0.51 -1.66 2.61; Zn 69: -0.98 -0.51 3.11; O 151: 2.56 0.55 2.04; O 98: 1.74 -2.87 0.52; O 137: -3.19 -0.73 -0.94; Ga 46: 1.36 1.99 2.58; O 158: 1.77 2.57 -1.69; Ga 29: 2.50 -0.70 -2.53; Ga 7: 3.59 0.38 0.53; O 89: -1.46 0.11 -3.40; O 136: 0.57 0.67 3.67; Ga 23: -1.91 1.77 -2.81; Ga 0: 2.02 -0.72 3.30; Zn 70: -2.56 -1.35 -2.68; O 92: 1.49 0.40 -3.65; Ga 41: -1.01 -4.32 -0.21", "electrons": "one more than O²⁻, OH⁻, H⁻ and H₂ need", "spin's_spread": {"r²SCAN": 0.034, "LAK": 0.036, "HSE06": 0.03}, "atom_with_the_most_spin_in_its_sphere": {"r²SCAN": "Ga 33", "LAK": "Ga 33", "HSE06": "Ga 33"}, "nuclei,_which_are_any_H_and_the_atoms_with_the_most_spin_or_contact_density": [{"nucleus": "⁶⁹Ga of atom 33", "neighbours": "O at 1.88, 1.92, 1.99 and 2.00 Å; nearest metal Ga at 2.91 Å", "from_the_defect_Å": 1.65, "in_the_perfect_film": "O at 1.84, 1.87, 1.87, 1.96 and 2.10 Å; nearest metal Ga at 2.81 Å", "moved_from_there_Å": 0.25, "spin_in_s,_p_and_d": {"r²SCAN": "0.114 0.082 0.007", "LAK": "0.113 0.079 0.006", "HSE06": "0.120 0.085 0.009"}, "isotropic_coupling_MHz": {"r²SCAN": 2251, "LAK": 2251, "HSE06": 2337}, "principal_values_MHz": {"r²SCAN": [2198, 2200, 2353], "LAK": [2195, 2199, 2359], "HSE06": [2283, 2284, 2445]}}, {"nucleus": "¹⁷O of atom 108", "neighbours_(and_how_many_O_each_metal_has)": "Ga at 1.86 Å (4 O), Ga at 1.89 Å (5 O), Ga at 1.99 Å (4 O)", "from_the_defect_Å": 2.48, "in_the_perfect_film": "Ga at 1.84 Å (4 O), Ga at 1.86 Å (5 O), Ga at 1.96 Å (5 O)", "moved_from_there_Å": 0.41, "spin_in_s,_p_and_d": {"r²SCAN": "0.014 0.076 0.000", "LAK": "0.014 0.079 0.000", "HSE06": "0.015 0.075 0.000"}, "isotropic_coupling_MHz": {"r²SCAN": -131, "LAK": -131, "HSE06": -134}, "principal_values_MHz": {"r²SCAN": [-115, -115, -161], "LAK": [-116, -116, -161], "HSE06": [-118, -119, -166]}}, {"nucleus": "⁶⁷Zn of atom 60", "neighbours": "O at 1.94, 1.95 and 1.98 Å; nearest metal Ga at 3.01 Å", "from_the_defect_Å": 1.77, "in_the_perfect_film": "O at 1.89, 1.93, 1.95 and 2.00 Å; nearest metal Ga at 2.97 Å", "moved_from_there_Å": 0.15, "spin_in_s,_p_and_d": {"r²SCAN": "0.041 0.035 0.003", "LAK": "0.041 0.035 0.004", "HSE06": "0.042 0.035 0.003"}, "isotropic_coupling_MHz": {"r²SCAN": 186, "LAK": 177, "HSE06": 183}, "principal_values_MHz": {"r²SCAN": [179, 181, 199], "LAK": [169, 171, 191], "HSE06": [175, 177, 195]}}, {"nucleus": "¹⁷O of atom 165", "neighbours_(and_how_many_O_each_metal_has)": "Ga at 1.86 Å (4 O), Ga at 1.89 Å (4 O), Ga at 2.00 Å (4 O)", "from_the_defect_Å": 2.62, "in_the_perfect_film": "Ga at 1.84 Å (4 O), Ga at 1.86 Å (4 O), Ga at 2.10 Å (5 O)", "moved_from_there_Å": 0.06, "spin_in_s,_p_and_d": {"r²SCAN": "0.009 0.034 0.000", "LAK": "0.009 0.037 0.000", "HSE06": "0.010 0.033 0.000"}, "isotropic_coupling_MHz": {"r²SCAN": -86, "LAK": -84, "HSE06": -87}, "principal_values_MHz": {"r²SCAN": [-79, -79, -99], "LAK": [-77, -77, -98], "HSE06": [-80, -80, -101]}}, {"nucleus": "⁶⁹Ga of atom 41", "neighbours": "O at 1.80, 1.84, 1.85 and 1.89 Å; nearest metal Ga at 2.95 Å", "from_the_defect_Å": 4.45, "in_the_perfect_film": "O at 1.82, 1.84, 1.84 and 1.90 Å; nearest metal Ga at 2.97 Å", "moved_from_there_Å": 0.18, "spin_in_s,_p_and_d": {"r²SCAN": "0.004 0.004 0.001", "LAK": "0.004 0.004 0.001", "HSE06": "0.004 0.004 0.001"}, "isotropic_coupling_MHz": {"r²SCAN": 87.6, "LAK": 79.8, "HSE06": 77.0}, "principal_values_MHz": {"r²SCAN": [84.2, 84.4, 94.2], "LAK": [76.2, 76.3, 86.9], "HSE06": [73.6, 73.8, 83.6]}}, {"nucleus": "⁶⁹Ga of atom 29", "neighbours": "O at 1.85, 1.88, 1.89, 1.97 and 2.04 Å; nearest metal Zn at 2.85 Å", "from_the_defect_Å": 3.62, "in_the_perfect_film": "O at 1.84, 1.86, 1.88, 1.98 and 2.04 Å; nearest metal Zn at 2.82 Å", "moved_from_there_Å": 0.06, "spin_in_s,_p_and_d": {"r²SCAN": "0.002 0.001 0.001", "LAK": "0.002 0.001 0.001", "HSE06": "0.002 0.001 0.001"}, "isotropic_coupling_MHz": {"r²SCAN": 40.4, "LAK": 32.8, "HSE06": 33.6}, "principal_values_MHz": {"r²SCAN": [38.4, 39.8, 43.0], "LAK": [30.8, 32.1, 35.6], "HSE06": [31.7, 33.0, 36.0]}}], "ESR_pattern's_standard_deviation_mT": {"whole": {"r²SCAN": 90.1, "LAK": 90.1, "HSE06": 93.5}, "without_the_nucleus_that_adds_most": {"r²SCAN": 4.7, "LAK": 4.1, "HSE06": 3.9}}, "run_times": ["r²SCAN single point with spin, and hyperfine couplings, in VASP (167 atoms): 1,748 s on 16 vCPUs (AMD EPYC).", "LAK single point with spin, and hyperfine couplings, in VASP (167 atoms): 2,077 s on 16 vCPUs (Intel Xeon).", "HSE06 single point with spin, and hyperfine couplings, in VASP (167 atoms): 3,570 s on 32 vCPUs (AMD EPYC)."]}